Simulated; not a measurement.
{"formula": "SbH4PO4F6", "space_group": "C2/c", "property": "Mössbauer parameters", "of": {"nucleus": "121Sb"}, "method": {"name": "r²SCAN+rVV10", "program": "dft", "known_error": "In our tests its isomer shifts missed 16 measured ones by 0.5 mm/s on average, and its quadrupole couplings missed 83 measured ones of various elements, three of them Sb's, by 10% in the median."}, "notes": ["The parameters are for atoms at rest. Velocities are for the γ ray of 37.13 keV. The coupling is eQVzz, for the ground level's tabulated quadrupole moment Q of −543 mb (Stone, IAEA, INDC(NDS)-0833, 2021).", "The isomer shift is against InSb, from the density at the nucleus by a straight line that is fitted to the measured shifts of 16 sites. In our tests that line put InSb itself at +0.47 mm/s, and not at zero. How well it ranks similar crystals hasn't been tested.", "Spin–orbit coupling is left out, which can move the gradients at and beside Sb. In our tests it moved some heavy elements' by next to nothing, and Bi's in Bi₂Se₃ by over half.", "The remaining notes are on the crystal's structure and ground state.", "In a crystal of molecules, the gap in r²SCAN+rVV10 was typically 35 to 45% narrower than by G₀W₀ in our tests."], "structure": {"cell": {"a": 6.625, "b": 7.617, "c": 14.058, "beta": 95.48}, "sites": [["Sb", "4a", 0, 0, 0], ["H", "8f", 0.0454, 0.4519, 0.1059], ["H", "8f", 0.1995, 0.2085, 0.6925], ["P", "4e", 0, 0.3719, 0.25], ["O", "8f", 0.0144, 0.4981, 0.6667], ["O", "8f", 0.1807, 0.2454, 0.2687], ["F", "8f", 0.0162, 0.1096, 0.6225], ["F", "8f", 0.0873, 0.2127, 0.0592], ["F", "8f", 0.2271, 0.4398, 0.5128]], "relaxed_in": "r²SCAN+rVV10", "starting_structure": "a calculated one from the Materials Project"}, "values": {"sites": {"Sb": {"isomer_shift_mm_per_s": 10.07, "quadrupole_coupling_mm_per_s": -1.69, "Vzz_1e21_V_per_m2": 3.86, "asymmetry": 0.17, "Vzz_axis": "towards a neighbouring F"}}}, "ground_state": {"method": "r²SCAN+rVV10", "program": "dft", "energy_above_hull_meV_per_atom": 0, "magnetic_order": "none"}, "notes_on_the_results": {"notes": ["By Löwdin's projections, Sb's valence shell holds 0.87 s and 1.46 p electrons, of which the p orbital along the axis of Vzz holds 0.48 electrons, and the two across it 0.49 each on average. These counts move charge from anions to cations, so they compare only between sites with like neighbours, and to about 0.03 electron. In our tests an imbalance of under 0.2 electron followed the gradient poorly. In a few test crystals an s electron was worth about −19 mm/s of shift, and a p electron +1."]}, "run_times": {"this_property": ["r²SCAN+rVV10 single point with electric field gradients (32 atoms, 120 k-points): 15 s on 16 vCPUs (AMD EPYC).", "r²SCAN+rVV10 single point (32 atoms, 120 k-points): 21 s on 16 vCPUs (AMD EPYC).", "Together these used 9.6 vCPU-minutes."]}}